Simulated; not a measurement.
{"material": "Ce(111) on Si₃N₄(0001) (β-silicon nitride structure)", "family": "metal films on ceramics with which they would react", "design": {"metal": "Ce(111)", "substrate": "Si3N4(0001)"}, "method": "The DFT code. r²SCAN+rVV10 with PAW at 450 eV, with spin where the film is Fe, Co, Ni or Cr. A film of four planes (six for Ga, Sb and Bi) is strained to share a cell with the ceramic's slab, usually of up to 140 atoms. PET-MAD picks the best of 16 placings, and DFT relaxes the ceramic's upper half and the film's two nearest planes, with the rest of the film rigid. Barriers use the bulk's HSE06 band edges. Each material's crystal, surface energy and band edges were calculated once beforehand, and aren't among a design's timed runs.", "check_against_measurements": {"summary": "This method failed its check. On 45 pairs that would react, changes in the work of adhesion were 1.3 J/m² from those of liquid drops, mostly read at second hand, where 0.45 was allowed and predicting none gives 0.94. Under half of the large changes had the right sign. The drops' works were divided by 0.78, for temperature. A real drop lies on the products of its reaction, while this film lies on the unreacted crystal. The angle was not scored, and the height and any barrier are unchecked.", "properties": {}}, "no_result": "A structure did not settle.", "run_times": ["search of a film's placings with PET-MAD (190 atoms): 539 s on 16 vCPUs (AMD EPYC).", "r²SCAN+rVV10 relaxation of a slab, 8 runs (64 to 190 atoms): 806 to 7,757 s each on 16 vCPUs (Intel Xeon).", "r²SCAN+rVV10 relaxation of a slab (126 atoms): 215 s on 16 vCPUs (Intel Xeon)."]}